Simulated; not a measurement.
{"formula": "TbScO3", "space_group": "Pnma", "property": "the band gap in LAK, TASK, mTASK or HLE17, semilocal stand-ins for a hybrid", "method": {"name": "a meta-GGA made for gaps, starting from the crystal as relaxed in r²SCAN", "program": "VASP 6.6.1", "settings": {"functional": "LAK"}, "run_in": "LAK", "in_general": "Each meta-GGA is self-consistent on the ground state's structure and magnetic order, without spin–orbit coupling. Against measured gaps, our mean signed errors for s–p semiconductors and for insulators over 4.5 eV were: TASK +0.1 and −0.5 eV, mTASK +0.4 and +0.5, LAK −0.2 and −2.4, HLE17 −0.3 and −1.7, and r²SCAN −0.6 and −2.5. All were low for oxides with empty d shells, and TASK averaged −0.7 in oxides and fluorides. VASP gives the levels, and our own scripts find the band edges. Any check in GPAW calls Libxc through a wrapper of our own for LAK and HLE17, and makes some of its PAW files afresh.", "caveats": ["Our PAW files hold the 4f electrons of Tb in the core, as those of a trivalent ion, so its 4f moments and levels are left out unless a method treats that shell by name."]}, "structure": {"cell": {"a": 5.726, "b": 7.915, "c": 5.434}, "sites": [["Tb", "4c", 0.063, 0.25, 0.4802], ["Sc", "4a", 0, 0, 0], ["O", "4c", 0.4464, 0.25, 0.627], ["O", "8d", 0.1945, 0.5664, 0.6919]], "relaxed_in": "r²SCAN", "starting_structure": "a measured one from the Crystallography Open Database"}, "values": {"band_gap_in_LAK_in_eV": 5.26, "excess_of_the_least_direct_gap_over_the_band_gap_in_LAK_in_eV": 0}, "notes_on_the_results": {"notes": ["Band gap in LAK, by VASP, on the structure that r²SCAN gave: 5.26 eV, direct, at Γ.", "Band gap in r²SCAN itself, by our DFT code in the ground state: 5.07 eV, direct, at Γ."]}, "run_times": {"this_calculation": ["VASP, LAK ground state and band-edge search (20 atoms, 36 k-points): 8.7 min on 16 vCPUs (AMD EPYC)."]}}